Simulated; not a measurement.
{"formula": "FeGa3", "space_group": "P4_2/mnm", "property": "point defect", "of": {"defect": "interstitial H"}, "method": {"name": "HSE06 supercell at one k-point, with the atoms held where r²SCAN left them after a search in PBEsol, and corrected for its size", "program": "VASP 6.6.1, with our DFT code for the band gap and the permittivities, and pydefect 0.10.1 for the correction", "known_error": "Hydrogen's levels were 0.09 eV from measured ones on average in eight semiconductors."}, "notes": ["Charges from +1 to −1 were calculated, in a supercell of 64 atoms whose images lie 10.9 Å apart. There, at one mean-value k-point, away from Γ, VASP relaxed 13 defect structures with PBEsol, and then, with r²SCAN, the best at each charge that the defect held. A relaxation stops, often at its first step in the second functional, once it is predicted to gain under 4 meV more in the first or 8 meV in the second, and that gain is counted. One that runs out of steps may have up to 50 meV left. The size correction (after Kumagai and Oba) uses a static permittivity of 37 to 44 by axis.", "HSE06 may make the gap of a non-magnetic compound of Fe far too wide, as it does pyrite's by over 1 eV, so levels may lie nearer one edge or both than is given.", "The remaining notes are on the crystal's structure and ground state.", "In an intermetallic compound, boride, carbide or silicide of a transition metal, the gap in r²SCAN can be too wide as well as too narrow."], "caution": "Some of these results are doubtful; see the notes after them.", "structure": {"cell": {"a": 6.185, "c": 6.495}, "sites": [["Fe", "4f", 0.157, 0.157, 0], ["Ga", "4c", 0, 0.5, 0], ["Ga", "8j", 0.3447, 0.3447, 0.2637]], "relaxed_in": "r²SCAN", "starting_structure": "a measured one from the Crystallography Open Database"}, "values": {"host_band_gap_eV": 0.97, "stable_charges": null, "transition_levels": null}, "ground_state": {"method": "r²SCAN", "program": "our DFT code", "energy_above_hull_meV_per_atom": 0, "magnetic_order": "none"}, "notes_on_the_results": {"notes": ["VASP then ran HSE06 on three of the defect's structures and on the perfect cell, with the atoms held. Those are the states that were stable in r²SCAN or might become so, and the hybrid hasn't tested any other charge. The valence-band top is the perfect cell's highest level, moved by r²SCAN's step from its k-point to the true top, and the gap of 1.0 eV is HSE06's by our DFT code.", "In a hybrid, at least one of this crystal's defects came out stable throughout the gap with its spin spread over many atoms. So the host's own atoms probably take moments in any cell that has spin, which then lies far too low beside those that were run without it. No charge or level here is settled.", "The defect seems to be neutral at every Fermi level, with no level found in the gap. No positive state was found to be stable in the gap. No negative state was found to be stable in the gap.", "Counting from the valence-band top, the study from r²SCAN's energies, in the same gap, has (+1/−1) at 0.82 eV.", "At a charge of 0, with one unpaired electron, it has 1 Fe at 1.58 Å and 2 Ga at 1.91 Å.", "In our runs such a defect very seldom keeps an odd electron at every Fermi level, so another stable charge and its level may well have been missed. Only its likeliest places were calculated, so a lower one may have been missed. Only the nearest neighbours are listed, so longer bonds may be left out."]}, "run_times": {"this_property": ["Our DFT code, r²SCAN single point (16 atoms, 36 k-points): 9 s on 4 vCPUs (AMD EPYC).", "Our DFT code, HSE06 single point with band energies (16 atoms, 54 k-points, bands at 3 k-points): 88 s on 16 vCPUs (AMD EPYC).", "Our DFT code, r²SCAN single point with band energies (16 atoms, 5×5×5 k-mesh, bands at 4 k-points): 9 s on 4 vCPUs (AMD EPYC).", "Our DFT code, r²SCAN DFPT Γ-point phonons, permittivity and Born charges with their ground state (16 atoms, 5×5×5 k-mesh, 5×5×5 k-mesh for the density and further k-points of its own for the field's response): 75 s on 16 vCPUs (AMD EPYC).", "pydefect, finite-size charge corrections, 15 runs: 2 to 3 s each on 4 vCPUs, summing to 31 s.", "Its runs, timed or not, include those on the perfect crystal, and the semilocal search for the defect's structures."]}}